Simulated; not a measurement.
{"formula": "FeNi2RhN", "space_group": "P4/mmm", "property": "plasma frequency and Fermi velocity", "method": {"name": "r²SCAN", "program": "The DFT code and BoltzTraP2 26.3.1", "known_error": "In our tests on 28 metals, its plasma frequencies missed the measured ones by 13% in the median and were mostly too high, most of all in the magnets Fe and FeSn, at 1.7 and 2.6 times the measured."}, "notes": ["BoltzTraP2 interpolated the bands from 336 irreducible k-points. The sums over the Fermi surface are at 300 K, without spin–orbit coupling. The plasma frequency is Drude's, unscreened. All electrons are taken to have one mean free path λ, which isn't calculated. Correlations that make electrons heavier are left out.", "These are the figures of the magnetic order that is given, and can change much with that order.", "The remaining notes are on the crystal's structure and ground state.", "r²SCAN can give a metal moments that are too large, or that the real one lacks, and can choose the wrong order."], "caution": "The crystal's structure or ground state is in some doubt; see the notes after the results.", "structure": {"cell": {"a": 3.749, "c": 3.858}, "sites": [["Fe", "1a", 0, 0, 0], ["Ni", "2e", 0, 0.5, 0.5], ["Rh", "1c", 0.5, 0.5, 0], ["N", "1b", 0, 0, 0.5]], "relaxed_in": "r²SCAN", "starting_structure": "a calculated one from the Alexandria database"}, "values": {"plasma_frequency_eV": 4.38, "rms_fermi_velocity_1e5_m_per_s": 3.16, "resistivity_times_mean_free_path_1e-16_ohm_m2": 9.54, "lowest_plasma_frequency_eV": 4.28, "highest_plasma_frequency_eV": 4.43, "resistivity_times_mean_free_path_along_best_axis_1e-16_ohm_m2": 9.49, "resistivity_times_mean_free_path_along_worst_axis_1e-16_ohm_m2": 9.56, "spin_polarisation_of_current_percent": 6}, "ground_state": {"method": "r²SCAN", "program": "dft", "energy_above_hull_meV_per_atom": 59, "magnetic_order": "ferromagnetic"}, "notes_on_the_results": {"notes": ["The plasma frequency is 4.43 eV in the ab plane and 4.28 along c, with a root mean square of 4.38.", "The resistivity times λ is 9.56 × 10⁻¹⁶ Ω m² in the ab plane and 9.49 along c, with a harmonic mean of 9.54.", "The mean plasma frequency is 3.19 eV for the majority spin and 3.00 eV for the minority spin, which add in squares. In these sums the two spins have 0.16 and 0.64 states per eV and atom, with root-mean-square velocities of 5.16 and 2.42 × 10⁵ m/s. With one relaxation time, the current's spin polarisation is 6%, in favour of the majority spin.", "The remaining notes are on the crystal's structure and ground state.", "The ground state leaves out spin–orbit coupling, which is strong on Rh, and can change or remove the moments, and with them the order and any gap."]}, "run_times": {"this_property": ["r²SCAN single point with band energies (5 atoms, 1,568 k-points, bands at 135 k-points, spin-polarised): 21 s on 4 vCPUs (Intel Xeon).", "r²SCAN single point with band energies, 2 runs (5 atoms, 1,568 k-points, spin-polarised): 9 s (bands at 336 k-points) and 10 s (bands at 320 k-points) on 16 vCPUs (Intel Xeon).", "BoltzTraP2, band interpolation and Boltzmann transport, 2 runs (5 atoms): 6 s (10 bands, 135 irreducible k-points) and 7 s (11 bands, 336 irreducible k-points) on 4 vCPUs (AMD EPYC).", "Together these used 7.3 vCPU-minutes."]}}